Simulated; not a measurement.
{"fragment": "CH3CH2CH3", "formula": "C3H8", "face": "NiSi(111)", "about": "Part of a network of reactions for the thermal atomic layer deposition of NiSi on itself. The slab was cut from the crystal at rev-vdW-DF2's lattice (a = 5.156, b = 3.364, c = 5.600 Å), and is 8.2 Å thick, with its lowest 57% of atoms held and Ni and Si outermost. In rev-vdW-DF2 it had the lowest surface energy, by only 1 to 3%, of 39 endings of 9 low-index faces that aren't polar, each in its smallest cell, at chemical potentials midway between those of the film's equilibria with its two neighbouring solids. In rev-vdW-DF2's tests of this slab with Cl, CO and an adatom, a finer k-mesh than the energies' moved an energy of adsorption by up to 0.01 eV (0.8%), a wider cell (where the site was the same) by 0.009 eV (0.7%), and more held layers by 0.03 eV (2.3%), where the percentages are of those energies' mean size.", "method": "Plane-wave PAW DFT. rev-vdW-DF2 made the structures and vibrations, from starts that learned potentials proposed, and r²SCAN+rVV10, optB88-vdW and RPBE are single points on those structures. optB88-vdW is close kin to rev-vdW-DF2, so their agreement shows little, and RPBE has no dispersion, so it binds large fragments too weakly. A star marks what is adsorbed. Each fragment is alone in its cell on a clean face, where a film that grows is crowded and rough. Energies are electronic, with no zero-point energy unless they say so. The slab is Ni42Si48, with its lowest 51 atoms held, in a cell of 1.16 nm² by 25 Å, with a dipole correction. Its k-mesh is 2×2 shifted for structures and 3×3 shifted for energies, which are extrapolated from a Gaussian smearing of 0.2 eV. Each energy had a search for lower electronic states. rev-vdW-DF2's also tested for a magnet, and the other methods have spin only where it found one. Free molecules and solids were relaxed in rev-vdW-DF2 too, in cells and meshes of their own, and each method has one cutoff for them and the slab. Atoms count as bonded within 1.22 times the sum of their covalent radii plus 0.1 Å, and hollows of different stacking aren't told apart. Wavenumbers are with the slab held still, so by the reduced mass the stretch of a bond to one of its atoms is too low, by up to about half where that atom is much the lighter.", "search": "The learned potential PET-MAD relaxed 112 starts, which were made by docking it at random sites. It then tried 64 changes to the lowest. Another learned potential relaxed 144 more starts. DFT relaxed 5 of the proposed structures.", "known_errors": ["Against 9 binding energies of H, O and small molecules on Ru, Rh and Ir, derived from measurements, the mean absolute error was 0.33 eV (29% of the mean size) in rev-vdW-DF2, 0.49 (43%) in r²SCAN+rVV10, 0.33 (29%) in optB88-vdW and 0.29 (25%) in RPBE. In rev-vdW-DF2, all of them were too strong. RPBE's error is mostly that of NH₃ and two alkanes, which it binds too weakly or not at all. In rev-vdW-DF2, 7 differences between them of over 0.2 eV (0.61 on average) were 25% off, and 100% had the right sign. So rev-vdW-DF2 missed our pass mark (0.2 eV and 25%, with differences under 50% off and 85% right in sign). Trends between faces are barely tested. No measured case had a halogen, a precursor or a large ligand, or was on Mo or a compound.", "A random 75 early fragments were searched again, about three times as hard and from another seed. In rev-vdW-DF2 that found a state over 0.1 eV lower (3% of a mean formation energy) in 6 of them, by at most 0.8 eV. The larger ones among them had had about 50 to 65 starts on PET-MAD, where later ones have 112."], "adsorption_energy_eV": {"reaction": "CH3CH2CH3(g) → CH3CH2CH3*", "rev-vdW-DF2": -0.34, "r²SCAN+rVV10": -0.36, "optB88-vdW": -0.42, "RPBE": 0.18, "range": "0.60 eV, 185% of their mean size (0.08 eV without RPBE)", "signs": "differ, but only by RPBE's"}, "formation_energy_eV": {"reaction": "3 CH4(g) → CH3CH2CH3* + 2 H2(g)", "rev-vdW-DF2": 0.99, "r²SCAN+rVV10": 1.15, "optB88-vdW": 0.92, "RPBE": 1.78, "range": "0.86 eV, 71% of their mean size (0.23 eV without RPBE)", "signs": "agree"}, "desorption": {"about": "Whole, by detailed balance with an ideal gas, assuming that every collision sticks with no barrier, on 15 sites a nm². It may react sooner. The adsorbate's atoms vibrate harmonically on a rigid slab, with imaginary modes and those under 50 cm⁻¹ raised to that, which understates the entropy of what is loosely bound.", "°C": [200, 300, 400], "rev-vdW-DF2_zero_point_change_on_adsorbing_eV": 0.0, "free_energy_of_adsorption_at_10_Pa_eV": {"rev-vdW-DF2": [0.72, 0.93, 1.14], "r²SCAN+rVV10": [0.71, 0.92, 1.12], "optB88-vdW": [0.65, 0.86, 1.07]}, "log10_rate_constant_per_s": {"rev-vdW-DF2": [11.8, 12.3, 12.6], "r²SCAN+rVV10": [11.6, 12.1, 12.4], "optB88-vdW": [11.0, 11.6, 12.0], "range": [0.8, 0.7, 0.6]}, "unbound_at_this_structure_or_too_weakly_bound_for_a_rate_in": ["RPBE"]}, "in_rev-vdW-DF2": {"bonded": "no bond to the slab", "bonds_to_the_slab_Å": "none, and the nearest contact is 2.75 Å", "own_bonds_Å": {"C1–C5": 1.53, "C5–C8": 1.53}, "bader_charge_e": -0.04, "bader_charges_e": {"C1": 0.03, "C5": 0.06, "C8": 0.02}, "work_function_eV": {"clean": 4.92, "with_it": 4.78}, "largest_move_of_a_slab_atom_Å": 0.02, "wavenumbers_cm-1": "5i 35 41 60 77 99 233 279 364 718 861 876 901 1041 1139 1163 1255 1310 1348 1368 1407 1428 1437 1447 1451 2823 2917 2924 2939 2976 2987 2992 2999", "structure_Å": "C1 0.00 0.00 3.45; H2 -0.21 -1.08 3.37; H3 -0.74 0.53 2.83; H4 -0.16 0.30 4.50; C5 1.42 0.33 3.00; H6 1.56 -0.02 1.95; H7 2.15 -0.24 3.60; C8 1.73 1.82 3.07; H9 2.76 2.04 2.73; H10 1.03 2.40 2.44; H11 1.63 2.20 4.10"}, "run_times": ["a search for a fragment's poses with the learned potential PET-MAD (101 atoms): 492 s on 16 vCPUs (AMD EPYC).", "relaxations with a learned potential, and not DFT (101 atoms): 18 s on one shared H100.", "rev-vdW-DF2 relaxation of a slab, 6 runs (90 to 101 atoms): 40 to 366 s each on 16 vCPUs (AMD EPYC).", "rev-vdW-DF2 single point on a slab, with a search for lower electronic states, 3 runs (90 to 101 atoms): 27 to 526 s each on 16 vCPUs (AMD EPYC).", "r²SCAN+rVV10 single point on a slab, with a search for lower electronic states, 2 runs (90 to 101 atoms): 126 to 193 s each on 16 vCPUs (AMD EPYC).", "optB88-vdW single point on a slab, with a search for lower electronic states, 2 runs (90 to 101 atoms): 44 to 71 s each on 16 vCPUs (AMD EPYC).", "RPBE single point on a slab, with a search for lower electronic states, 2 runs (90 to 101 atoms): 29 to 60 s each on 16 vCPUs (AMD EPYC).", "rev-vdW-DF2 force constants of an adsorbate by finite differences in the DFT code, 2 runs (101 atoms): 589 to 698 s each on 16 vCPUs (AMD EPYC)."]}